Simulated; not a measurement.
{"formula": "C14H10O5", "space_group": "P-1", "property": "electric field gradients and quadrupole couplings", "method": {"name": "r²SCAN+rVV10", "program": "dft", "known_error": "In our tests on 74 crystals, 83 quadrupole couplings of various elements lay typically 10% from the measured ones, and within 25% four times in five, though small ones can be far off."}, "notes": ["The gradients are for atoms at rest. Vzz is the tensor's principal value of largest size. A coupling is the size of eQVzz/h, for the isotope's tabulated quadrupole moment Q (Stone, IAEA, INDC(NDS)-0833, 2021). A site's number counts its element's sites in the structure's order.", "Our tests had no ²H. Where water or a CH₃, NH₃ or NH₄ group turns, a measured coupling is an average, and can be far smaller.", "The remaining notes are on the crystal's structure and ground state.", "In a crystal of molecules, the gap in r²SCAN+rVV10 was typically 35 to 45% narrower than by G₀W₀ in our tests."], "caution": "Some of these results are doubtful; see the notes after them.", "values": {"sites": {"C1": {"Vzz_1e21_V_per_m2": 3.68, "asymmetry": 0.83}, "C2": {"Vzz_1e21_V_per_m2": 1.79, "asymmetry": 0.79}, "C3": {"Vzz_1e21_V_per_m2": -3.91, "asymmetry": 0.34}, "C4": {"Vzz_1e21_V_per_m2": -3.96, "asymmetry": 0.24}, "C5": {"Vzz_1e21_V_per_m2": 2.49, "asymmetry": 0.21}, "C6": {"Vzz_1e21_V_per_m2": 3.49, "asymmetry": 0.06}, "C7": {"Vzz_1e21_V_per_m2": 3.53, "asymmetry": 0.14}, "C8": {"Vzz_1e21_V_per_m2": 2.08, "asymmetry": 0.32}, "C9": {"Vzz_1e21_V_per_m2": 2.5, "asymmetry": 0.22}, "C10": {"Vzz_1e21_V_per_m2": 3.69, "asymmetry": 0.82}, "C11": {"Vzz_1e21_V_per_m2": 1.98, "asymmetry": 0.33}, "C12": {"Vzz_1e21_V_per_m2": 3.32, "asymmetry": 0.05}, "C13": {"Vzz_1e21_V_per_m2": 3.55, "asymmetry": 0.08}, "C14": {"Vzz_1e21_V_per_m2": 1.66, "asymmetry": 0.8}, "H1": {"Vzz_1e21_V_per_m2": 2.24, "asymmetry": 0.16, "isotope": "2H", "quadrupole_coupling_size_MHz": 0.155, "highest_NQR_line_MHz": 0.122}, "H2": {"Vzz_1e21_V_per_m2": 2.86, "asymmetry": 0.08, "isotope": "2H", "quadrupole_coupling_size_MHz": 0.198, "highest_NQR_line_MHz": 0.152}, "H3": {"Vzz_1e21_V_per_m2": 2.13, "asymmetry": 0.18, "isotope": "2H", "quadrupole_coupling_size_MHz": 0.147, "highest_NQR_line_MHz": 0.117}, "H4": {"Vzz_1e21_V_per_m2": 2.92, "asymmetry": 0.09, "isotope": "2H", "quadrupole_coupling_size_MHz": 0.202, "highest_NQR_line_MHz": 0.156}, "H5": {"Vzz_1e21_V_per_m2": 2.94, "asymmetry": 0.06, "isotope": "2H", "quadrupole_coupling_size_MHz": 0.203, "highest_NQR_line_MHz": 0.155}, "H6": {"Vzz_1e21_V_per_m2": 2.86, "asymmetry": 0.04, "isotope": "2H", "quadrupole_coupling_size_MHz": 0.198, "highest_NQR_line_MHz": 0.15}, "H7": {"Vzz_1e21_V_per_m2": 2.77, "asymmetry": 0.07, "isotope": "2H", "quadrupole_coupling_size_MHz": 0.192, "highest_NQR_line_MHz": 0.147}, "H8": {"Vzz_1e21_V_per_m2": 2.82, "asymmetry": 0.05, "isotope": "2H", "quadrupole_coupling_size_MHz": 0.195, "highest_NQR_line_MHz": 0.148}, "H9": {"Vzz_1e21_V_per_m2": 2.9, "asymmetry": 0.05, "isotope": "2H", "quadrupole_coupling_size_MHz": 0.2, "highest_NQR_line_MHz": 0.152}, "H10": {"Vzz_1e21_V_per_m2": 2.81, "asymmetry": 0.06, "isotope": "2H", "quadrupole_coupling_size_MHz": 0.194, "highest_NQR_line_MHz": 0.149}, "O1": {"Vzz_1e21_V_per_m2": 17.5, "asymmetry": 0.72, "Vzz_axis": "at 30° to its shortest bond (to C)", "isotope": "17O", "quadrupole_coupling_size_MHz": 10.8, "highest_NQR_line_MHz": 2.99}, "O2": {"Vzz_1e21_V_per_m2": 12.5, "asymmetry": 0.14, "Vzz_axis": "at 46° to the line to its nearest atom, an H", "isotope": "17O", "quadrupole_coupling_size_MHz": 7.74, "highest_NQR_line_MHz": 2.31}, "O3": {"Vzz_1e21_V_per_m2": -12.6, "asymmetry": 0.46, "Vzz_axis": "at 86° to its shortest bond (to C)", "isotope": "17O", "quadrupole_coupling_size_MHz": 7.82, "highest_NQR_line_MHz": 2.26}, "O4": {"Vzz_1e21_V_per_m2": -12.7, "asymmetry": 0.45, "Vzz_axis": "at 87° to its shortest bond (to C)", "isotope": "17O", "quadrupole_coupling_size_MHz": 7.88, "highest_NQR_line_MHz": 2.28}, "O5": {"Vzz_1e21_V_per_m2": 12.4, "asymmetry": 0.13, "Vzz_axis": "at 46° to the line to its nearest atom, an H", "isotope": "17O", "quadrupole_coupling_size_MHz": 7.67, "highest_NQR_line_MHz": 2.29}}}, "structure": {"cell": {"a": 5.272, "b": 6.335, "c": 16.524, "alpha": 87.77, "beta": 83.07, "gamma": 79.78}, "sites": [["C", "2i", -0.0032, 0.2456, 0.0629], ["C", "2i", -0.0021, 0.0398, 0.1075], ["C", "2i", -0.0077, 0.6559, 0.1927], ["C", "2i", 0.159, 0.389, 0.2853], ["C", "2i", 0.2285, 0.1865, 0.8004], ["C", "2i", 0.2256, 0.9944, 0.843], ["C", "2i", 0.2178, 0.8786, 0.1005], ["C", "2i", 0.2065, 0.1684, 0.3007], ["C", "2i", 0.2162, 0.6858, 0.1429], ["C", "2i", 0.2733, 0.8765, 0.5607], ["C", "2i", 0.2822, 0.5264, 0.3244], ["C", "2i", 0.3882, 0.0866, 0.3526], ["C", "2i", 0.466, 0.4422, 0.3755], ["C", "2i", 0.4763, 0.7791, 0.6112], ["H", "2i", 0.0251, 0.8172, 0.4926], ["H", "2i", 0.1004, 0.0667, 0.2717], ["H", "2i", 0.205, 0.4097, 0.9904], ["H", "2i", 0.23, 0.6979, 0.3149], ["H", "2i", 0.399, 0.2177, 0.7619], ["H", "2i", 0.395, 0.8687, 0.8379], ["H", "2i", 0.3853, 0.5594, 0.1369], ["H", "2i", 0.3891, 0.903, 0.0607], ["H", "2i", 0.4309, 0.9164, 0.3662], ["H", "2i", 0.4344, 0.4529, 0.5945], ["O", "2i", 0.022, 0.5364, 0.7665], ["O", "2i", 0.1725, 0.7395, 0.5225], ["O", "2i", 0.2007, 0.6159, 0.9363], ["O", "2i", 0.2035, 0.0734, 0.5562], ["O", "2i", 0.2211, 0.2687, 0.0227]], "relaxed_in": "r²SCAN+rVV10", "starting_structure": "a measured one from the Crystallography Open Database"}, "ground_state": {"method": "r²SCAN+rVV10", "program": "dft", "energy_above_hull_meV_per_atom": 205, "magnetic_order": "none"}, "notes_on_the_results": {"notes": ["By Löwdin's projections, O1's p orbital along the axis of Vzz holds 1.25 electrons, and the two across it 1.72 each on average; O3's p orbital along the axis of Vzz holds 1.80 electrons, and the two across it 1.50 each on average; O4's p orbital along the axis of Vzz holds 1.80 electrons, and the two across it 1.50 each on average. These counts move charge from anions to cations, so they compare only between sites with like neighbours, and to about 0.03 electron. In our tests such counts followed large changes of a gradient, but not always those of about 10%.", "Where the asymmetry is near 1, Vzz's sign and axis say little."]}, "run_times": {"this_property": ["r²SCAN+rVV10 single point with electric field gradients (58 atoms, 84 k-points): 33 s on 16 vCPUs (Intel Xeon).", "r²SCAN+rVV10 single point (58 atoms, 84 k-points): 33 s on 16 vCPUs (AMD EPYC).", "Together these used 18 vCPU-minutes."]}}